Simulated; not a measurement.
{"material": "Pmmn Cu₃Al(001) on P-3m1 Sc₂C(01-11)", "family": "joints between two conductors", "design": {"substrate": "Sc2C", "film": "Cu3Al", "fit": 1}, "method": "One abrupt interface between two stoichiometric slabs in vacuum, at 0 K, with the film strained to the substrate. Indices are on the axes of each space group's standard setting. Each crystal was relaxed beforehand in r²SCAN+rVV10 in VASP. The learned potential PET-MAD ranked its faces and endings, and with D3 chose the arrangement, and but for magnetic metals and some other magnets set the film's thinning and inner displacements and each slab's far face, which DFT holds as they are. r²SCAN+rVV10 in our DFT code (PAW, 480 eV, dipole correction) relaxed up to 6 Å on each side of the interface, and the same atoms of each slab alone, for up to three pairs of endings. The values are those of the pair with the highest work of separation less the cost of its two cuts, which is the potential's less what the bare slabs gain in DFT.", "check_against_measurements": {"summary": "The works were compared with published values for 30 pairs. The 6 pairs of solid elements, whose values rest on estimated surface energies, were 0.27 J/m² off (root mean square), but the 24 of a metal on a carbide, nitride or boride, mostly measured as liquid drops and then raised by 28% (the median by which the solid metals' calculated surface energies exceed their liquids' measured surface tensions), were 1.3 J/m² too high on average, and their differences hardly beat predicting none (1.15 against 1.26 J/m²). The work functions of 41 faces, nearly all of elements, were 0.31 eV off, and 0.11 eV too low on average. Works between other compounds, and the distance, are unchecked. About a fifth of the library was added after this comparison: most of its magnets, ordered alloys and semimetals, every crystal of over 24 atoms, and those with Pr, Nd or a noble gas.", "properties": {"work of separation": {"bar": "missed, with an error in a change of 1.18 J/m², against a bar of 0.45 and 1.44 for predicting no change", "least_change_taken_as_resolved": "1.45 J/m²"}, "contact potential": {"bar": "missed, with an error in a change of 0.41 eV, against a bar of 0.30 and 0.82 for predicting no change", "least_change_taken_as_resolved": "0.45 eV"}}}, "warnings": ["Nothing tests how far the two crystals would react in time, or whether this interface could be grown. Other faces, endings or oxygen contents can give very different values."], "substrate": {"formula": "Sc2C", "space_group": "P-3m1", "lattice_lengths_A": [3.322, 3.322, 5.645], "face": "(01-11)", "cells_in_the_ending": 1, "outer_planes_before_relaxing": "ScC, Sc at 0.6 Å, ScC at 2.7 Å", "on_the_relaxed_bare_face": "each element's outermost atom lies at a depth of 0.0 Å for Sc and 0.3 Å for C", "bare_work_function_eV": 3.16}, "film": {"formula": "Cu3Al", "space_group": "Pmmn", "lattice_lengths_A": [4.175, 5.096, 4.498], "face": "(001)", "cells_in_the_ending": 1, "outer_planes_before_relaxing": "Cu₂, CuAl at 0.8 Å, CuAl at 2.3 Å", "on_the_relaxed_bare_face": "each element's outermost atom lies at a depth of 0.0 Å for Cu and 0.6 Å for Al", "note": "The lattice lengths are the unstrained crystal's, and the bare levels the strained film's.", "bare_work_function_eV": 4.82}, "fit": "2 cells of Cu₃Al(001) on 2 of Sc₂C(01-11), with [1-10] along [1-213], in 42.1 Å² and 78 atoms; the film is strained by +2.6% and −3.6% in the plane and +0.3% along its normal", "values": {"work_of_separation_J_per_m2": 2.52, "shortest_distance_across_A": 2.05, "contact_potential_eV": 1.67}, "standard_errors": {}, "definitions": {"work_of_separation_J_per_m2": "The energy to part the interface into two relaxed slabs, with the film still strained.", "shortest_distance_across_A": "The shortest distance between an atom of the substrate and one of the film.", "contact_potential_eV": "The film's work function less the substrate's, on the bare faces that join."}, "search": ["the learned potential PET-MAD, with D3's dispersion, relaxed 32 placings of 2 pairs of endings, and has a work of separation of 2.91 J/m² for this one", "Sc₂C ends, before relaxing and in one cell of its face, in ScC, Sc at 0.6 Å, ScC at 2.7 Å", "Cu₃Al ends, before relaxing and in one cell of its face, in Cu₂, CuAl at 0.8 Å, CuAl at 2.3 Å"], "other_endings": ["in the same DFT with Cu₃Al ending in CuAl, Cu₂ at 0.8 Å, Cu₂ at 2.2 Å, which ranks 0.12 J/m² behind: contact potential +1.31 eV and work of separation 2.40 J/m², with a bare work function of 4.47 eV for Cu₃Al and Cu–C nearest across (its joined cell's furthest atom, of Cu, moved 0.99 Å)"], "bonding": "shortest distance across 2.05 Å (Cu–C, the film's atom first); contacts within 1.17 times their covalent radii and 0.7 Å of both atoms' shortest: Cu–C 2.4 per nm² at 2.05 Å, Al–C 2.4 per nm² at 2.10 Å, Cu–Sc 21.4 per nm² at 2.62–3.12 Å, Al–Sc 4.8 per nm² at 3.20–3.40 Å", "structure": {"cell_A": [[-1.661, 6.336, 0.0], [-6.644, 0.0, 0.0], [0.0, 0.0, 38.4]], "symbols": "Sc C Sc Sc C Sc Sc C Sc Sc C Sc Sc C Sc Sc C Sc Sc C Sc Sc C Sc Sc C Sc Sc C Sc Cu Cu Cu Al Al Cu Cu Cu Cu Cu Cu Al Al Cu Cu Cu Cu Cu Cu Al Al Cu Cu Cu Cu Cu Cu Al Al Cu Cu Cu Cu Cu Cu Al Al Cu Cu Cu Cu Cu Cu Al Al Cu Cu Cu", "substrate_atoms": 30, "positions_from_the_learned_potential_A": [[-6.65, 0.49, 7.21], [-6.65, 5.44, 7.48], [-1.66, 3.89, 7.67], [-6.64, 5.52, 9.71], [-1.66, 3.96, 9.91], [-6.65, 2.43, 10.17], [-1.66, 4.15, 12.16], [-6.64, 2.61, 12.45], [-1.66, 1.08, 12.75], [-6.65, 2.82, 14.73], [-1.66, 1.29, 15.03], [-1.65, 6.09, 15.19], [-1.66, 1.36, 17.4], [-4.95, 6.17, 17.57], [-6.58, 4.67, 17.71], [-3.33, 0.49, 7.21], [-3.33, 5.44, 7.48], [-4.99, 3.89, 7.67], [-3.32, 5.52, 9.71], [-4.98, 3.96, 9.91], [-3.32, 2.43, 10.17], [-4.98, 4.15, 12.16], [-3.32, 2.61, 12.45], [-4.98, 1.08, 12.75], [-3.32, 2.8, 14.69], [-4.98, 1.27, 14.97], [-4.98, 6.1, 15.28], [-5.02, 1.43, 17.22], [-1.63, 6.13, 17.37], [-3.23, 4.59, 17.38], [-5.24, 3.86, 31.19], [-7.34, 5.46, 31.19], [-2.97, 4.66, 30.58], [-5.04, 6.24, 30.66], [-4.21, 3.08, 29.04], [-6.29, 4.66, 29.02], [-4.01, 5.46, 28.34], [-4.41, 0.7, 28.34], [-5.25, 3.87, 26.85], [-7.33, 5.45, 26.85], [-2.97, 4.66, 26.14], [-5.05, 6.25, 26.13], [-4.22, 3.08, 24.65], [-6.29, 4.66, 24.64], [-3.99, 5.43, 23.93], [-4.43, 0.73, 23.93], [-5.23, 3.84, 22.43], [-7.36, 5.47, 22.48], [-2.95, 4.72, 21.62], [-5.04, 6.25, 21.83], [-4.24, 3.1, 20.07], [-6.39, 4.7, 20.37], [-4.16, 5.5, 19.53], [-4.32, 0.7, 19.6], [-1.09, 0.69, 31.19], [-3.18, 2.29, 31.19], [-5.46, 1.49, 30.58], [-0.89, 3.08, 30.66], [-1.72, 6.25, 29.04], [-2.14, 1.49, 29.02], [-6.51, 2.29, 28.34], [-1.92, 3.86, 28.34], [-1.1, 0.7, 26.85], [-3.17, 2.28, 26.85], [-5.46, 1.5, 26.14], [-0.89, 3.08, 26.13], [-1.72, 6.25, 24.65], [-2.14, 1.5, 24.64], [-6.48, 2.28, 23.94], [-1.95, 3.88, 23.93], [-1.07, 0.69, 22.47], [-3.2, 2.32, 22.38], [-5.49, 1.46, 21.65], [-0.89, 3.06, 21.82], [-1.72, 6.22, 19.52], [-2.02, 1.43, 20.3], [-6.49, 2.36, 19.51], [-1.92, 3.72, 19.58]], "relaxed_positions_A": [[-6.65, 0.49, 7.21], [-6.65, 5.44, 7.48], [-1.66, 3.89, 7.67], [-6.64, 5.52, 9.71], [-1.66, 3.96, 9.91], [-6.65, 2.43, 10.17], [-1.66, 4.15, 12.16], [-6.64, 2.61, 12.45], [-1.66, 1.08, 12.75], [-6.65, 2.8, 14.74], [-1.65, 1.27, 14.99], [-1.64, 6.09, 15.24], [-1.68, 1.4, 17.37], [-4.92, 6.12, 17.45], [-6.6, 4.7, 17.84], [-3.33, 0.49, 7.21], [-3.33, 5.44, 7.48], [-4.99, 3.89, 7.67], [-3.32, 5.52, 9.71], [-4.98, 3.96, 9.91], [-3.32, 2.43, 10.17], [-4.98, 4.15, 12.16], [-3.32, 2.61, 12.45], [-4.98, 1.08, 12.75], [-3.32, 2.78, 14.71], [-4.98, 1.27, 15.0], [-4.98, 6.09, 15.26], [-4.98, 1.4, 17.35], [-1.65, 6.18, 17.44], [-3.26, 4.61, 17.49], [-5.46, 4.14, 31.45], [-7.55, 5.74, 31.44], [-3.19, 4.94, 30.84], [-5.26, 6.53, 30.91], [-4.43, 3.36, 29.29], [-6.51, 4.95, 29.28], [-4.23, 5.74, 28.6], [-4.63, 0.98, 28.6], [-5.47, 4.16, 27.1], [-7.55, 5.74, 27.1], [-3.19, 4.95, 26.4], [-5.26, 6.53, 26.39], [-4.43, 3.36, 24.9], [-6.51, 4.95, 24.89], [-4.21, 5.71, 24.14], [-4.63, 1.01, 24.13], [-5.43, 4.13, 22.65], [-7.57, 5.74, 22.69], [-3.14, 5.06, 21.67], [-5.24, 6.48, 21.98], [-4.51, 3.46, 20.21], [-6.62, 4.96, 20.53], [-4.5, 5.84, 19.44], [-4.63, 1.04, 19.99], [-1.31, 0.97, 31.45], [-3.4, 2.58, 31.44], [-5.68, 1.78, 30.84], [-1.11, 3.36, 30.91], [-1.94, 6.53, 29.29], [-2.36, 1.78, 29.28], [-6.72, 2.58, 28.6], [-2.14, 4.15, 28.6], [-1.32, 0.99, 27.1], [-3.39, 2.57, 27.1], [-5.68, 1.78, 26.4], [-1.11, 3.36, 26.39], [-1.94, 6.53, 24.9], [-2.36, 1.78, 24.89], [-6.71, 2.58, 24.19], [-2.19, 4.16, 24.11], [-1.32, 0.98, 22.72], [-3.41, 2.61, 22.5], [-5.75, 1.77, 21.97], [-1.09, 3.34, 22.0], [-1.88, 6.36, 19.51], [-2.14, 1.56, 20.45], [-6.68, 2.52, 19.64], [-2.11, 3.85, 19.76]], "largest_force_eV_per_A": 0.019}, "run_times": ["structure search with the learned potential PET-MAD and D3 (78 atoms): 179 s on 16 vCPUs (AMD EPYC).", "r²SCAN+rVV10 relaxation of a slab in our DFT code, 6 runs (30 to 78 atoms): 55 to 1,164 s each on 16 vCPUs (AMD EPYC).", "r²SCAN+rVV10 single point of a slab in our DFT code, 5 runs (30 to 78 atoms): 32 to 204 s each on 16 vCPUs (AMD EPYC)."]}